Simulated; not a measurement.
{"formula": "TaNbMnB4", "space_group": "Imm2", "property": "magnetocrystalline anisotropy and orbital moments", "method": {"name": "r²SCAN with spin–orbit coupling, in the projected form, by second variation, summed by tetrahedra", "program": "dft", "known_error": "On 20 ferromagnetic metals in our tests, given their measured structures and orders, it had the measured easy direction for 16 and the anisotropy constant within a factor of two for 10, but another order can reverse its sign. r²SCAN has no unique form for spins that can tilt. On 60 random magnets with small cells, in the DFT code but with smearing, older PAW data and coarser k-meshes, the spin–orbit part in its multicollinear form, which we trust less, differed from the projected form's by a median of 21%, and had the other sign for 6. In the projected form, second variation came within 10% of self-consistent runs for 56 of the 58 of those that had both."}, "notes": ["The anisotropy is for 0 K, and includes the dipolar energy. We haven't tested the orbital moments against measurements.", "An element's sites are numbered as they come in the structure.", "The remaining notes are on the crystal's structure and ground state.", "r²SCAN can give a metal moments that are too large, or that the real one lacks, and can choose the wrong order."], "caution": "Some of these results are doubtful; see the notes after them.", "structure": {"cell": {"a": 3.063, "b": 3.236, "c": 13.722}, "sites": [["Ta", "2a", 0, 0, 0], ["Nb", "2b", 0, 0.5, 0.3081], ["Mn", "2a", 0, 0, 0.6287], ["B", "2a", 0, 0, 0.172], ["B", "2a", 0, 0, 0.4443], ["B", "2b", 0, 0.5, 0.7397], ["B", "2b", 0, 0.5, 0.8744]], "relaxed_in": "r²SCAN", "starting_structure": "a calculated one from the Open Quantum Materials Database"}, "values": {"anisotropy_constant_MJ_per_m3": 0.024, "anisotropy_energy_meV_per_magnetic_atom": 0.01, "easy_axis": "a", "hard_axis": "b", "direction_is_clear_of_the_k_point_error": false, "spin_magnetisation_T": 0.44, "orbital_moments_μB": {"spins along a": {"Ta": 0.013, "Mn": 0.051}, "spins along c": {"Ta": 0.006, "Mn": 0.038}}}, "ground_state": {"method": "r²SCAN", "program": "dft", "energy_above_hull_meV_per_atom": 24, "magnetic_order": "ferromagnetic"}, "notes_on_the_results": {"notes": ["Spin–orbit coupling is added to the collinear state by second variation. In r²SCAN the spin moments within atomic spheres are Ta −0.04, Mn 2.63, B1 −0.04 μB.", "The easiest direction comes out as a. Spins along c cost 0.010 meV per magnetic atom more, and along b, the hardest, 0.191. The barrier between the first two is K = 0.024 MJ/m³, to within about 0.150 from the k-points and how they are summed. K is too near its error, so which direction is easier isn't settled.", "In meV per magnetic atom, the energy along c less that along a is made of −0.029 from spin–orbit coupling in second variation with smearing, −0.010 from removing the smearing and +0.049 from the dipolar fields between the atoms (without a sample's shape). Half the change in each element's spin–orbit energy is Ta +0.160, Nb −0.002, Mn −0.175, B +0.000. That splits what two elements cause together equally between them, and would add up to the first part if second order were exact.", "Orbital moments are means over a site's atoms, projected on orthogonalised (Löwdin) atomic orbitals, in second variation, and positive where parallel to the atom's spin.", "The anisotropy field 2|K|/M would be 0.136 T and the hardness 0.39, but no field, magnetic hardness or energy product is given as a value, since K's sign isn't settled.", "The elements' parts nearly cancel, so second variation may be far off a self-consistent result.", "The dipolar part is summed over the spin density of the run without spin–orbit coupling. It leaves out each atom's field on itself, taking an atom to be all the points that lie nearest to it. With touching spheres as the atoms, it would be +0.048 meV per magnetic atom, in place of +0.049.", "In its projected form, r²SCAN sees the spin density only along the direction that is being tested, so a tilt of the spins away from that direction has no exchange field.", "The finest k-mesh has 15,552 points. The directions' energies are summed on it by tetrahedra, which have no smearing but converge more slowly with the k-mesh. The density, the spin and orbital moments and the elements' shares have a Gaussian smearing of 0.1 eV. The PAW data and the cutoff, of 528 eV, are the defaults of the DFT code."]}, "run_times": {"this_property": ["r²SCAN single point (7 atoms, 576 k-points, spin-polarised): 31 s on 4 vCPUs (Intel Xeon).", "NumPy and SciPy, dipolar sum over the spin density: 4 s on 4 vCPUs (Intel Xeon).", "r²SCAN single point with force-theorem magnetic anisotropy, continued from the converged state, 2 runs (7 atoms, 576 k-points, spin-polarised): 4.2 min (4,608-point k-mesh for the non-self-consistent bands) and 9.7 min (15,552-point k-mesh for the non-self-consistent bands) on 4 vCPUs (Intel Xeon).", "Together these used 58 vCPU-minutes."]}}